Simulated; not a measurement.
{"formula": "Fr2YAgI6", "space_group": "Fm-3m", "property": "refractive index and optical absorption", "method": {"name": "r²SCAN+rVV10 by independent particles, moved to HSE06's gap, without excitons, local fields, phonons or spin–orbit coupling", "program": "dft", "known_error": "In our tests on 54 crystals with direct gaps over 1.2 eV, it missed the refractive index measured below the gap by 3% on average, while Abbe numbers were about a quarter too high, and absorption near the edge was often only half the measured."}, "notes": ["If p, d or f levels of I form a band edge, spin–orbit coupling mixes them, which can brighten a weak or forbidden transition, though not one that parity forbids.", "The onsets share the error of HSE06's gap. In our tests on 80 compounds of Cu or Ag, HSE06 missed the measured gap by 0.35 eV on average, and was usually too narrow.", "The remaining notes are on the crystal's structure and ground state.", "Nearly all the compounds of Fr from which the hull is built are copies of like elements' compounds, so a missing competing phase is likelier than usual.", "r²SCAN+rVV10 puts Cu's and Ag's filled d levels too high, so such a compound's gap is typically 1 to 2 eV too narrow, and can close.", "With spin–orbit coupling a gap in r²SCAN+rVV10 is usually too narrow, so it needn't be nearer the real one than the gap without."], "caution": "Some of these results are doubtful; see the notes after them.", "values": {"refractive_index_at_long_wavelengths": 2.04, "electronic_permittivity": 4.17, "refractive_index_at_589_nm": 2.13, "abbe_number": 16, "onset_of_direct_absorption_at_1_per_μm_eV": 3.92, "onset_above_band_gap_eV": 0.26, "onset_of_direct_absorption_at_10_per_μm_eV": 4.0, "direct_absorption_at_589_nm_per_μm": 0, "efficiency_of_an_ideal_solar_cell_0.5_μm_thick_by_direct_absorption_percent": 0.1}, "structure": {"cell": {"a": 11.991}, "sites": [["Fr", "8c", 0.25, 0.25, 0.25], ["Ag", "4a", 0, 0, 0], ["Y", "4b", 0.5, 0.5, 0.5], ["I", "24e", 0.2496, 0, 0]], "relaxed_in": "r²SCAN+rVV10", "starting_structure": "a guess, made by putting other elements into another crystal's structure, with its cell estimated from like compounds, by learned potentials and a fit to DFT's volumes"}, "ground_state": {"method": "r²SCAN+rVV10", "program": "dft", "energy_above_hull_meV_per_atom": 12, "magnetic_order": "none"}, "notes_on_the_results": {"notes": ["Every transition is moved up by 0.48 eV, which makes the least direct gap 3.77 eV, as in HSE06. The band gap in HSE06 is 3.66 eV, and without phonons nothing is absorbed between the two.", "The transition across r²SCAN+rVV10's least direct gap, at Γ, is forbidden or nearly so: its Kane energy 2|p|²/m is under 0.01 eV. The first transition at that point whose mean Kane energy is 1 eV or more lies 0.29 eV higher.", "Up to 11 eV, the mean ε₂, smoothed by 0.1 eV, has 5 peaks, of which the lowest in energy and the most prominent are 3.9 at 4.2 eV, 4.9 at 4.9 eV, 5.7 at 7.2 eV and 3.6 at 9.7 eV.", "Spin–orbit coupling, which is left out, narrows the least direct gap by 0.24 eV, and may move the onsets by as much."]}, "run_times": {"this_property": ["HSE06 single point with band energies (10 atoms, 16 k-points, bands at 3 k-points): 14 s on 32 vCPUs (Intel Xeon).", "r²SCAN+rVV10 single point with independent-particle optics, 2 runs (10 atoms, 4×4×4 k-mesh): 55 s (1 k-point for the optics, 33 empty bands) and 4.6 min (77 empty bands, k·p interpolation between the k-points) on 4 vCPUs (Intel Xeon).", "Together these used 30 vCPU-minutes."]}}